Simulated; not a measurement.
{"subject": "Diffusion of one V adatom on Zn(0001)", "series": ["Adatoms on Zn(0001), in which the adatom changes", "V adatoms on metals' close-packed faces, in which the substrate's metal changes"], "substrate": "The cell has Zn₆₄ and one adatom, in 10.38 × 10.38 Å at 60°, and is 22.8 Å high. It was cut from the hcp crystal (a = 2.594 Å in r²SCAN+rVV10, and r²SCAN+rVV10's c/a of 1.881), with close-packed rows along x, and its lowest 32 atoms are held. The clean slab was relaxed in each semilocal method, also from one random shake, which found nothing lower by over 0.02 eV. No other reconstruction was tried, whatever the real face does.", "method": {"r²SCAN+rVV10": "Plane-wave PAW in the DFT code, with a cutoff of 450 eV (the middle of a smooth one), 3 × 3 k-points centred on Γ, Gaussian smearing of 0.15 eV extrapolated to zero, and a dipole correction. Spin is collinear, with a free moment. Each site and saddle is converged to 0.03 eV/Å on DFT's own forces, and each saddle's DFT curvature along its path is negative or nearly zero, unless a doubt says otherwise. Forces had an SCF tolerance of 1e-6 eV an atom, which is looser than the default. Each energy had the default, and the program's search for lower electronic states.", "PBEsol": "Converged in the same way at its own lattice constant (+0.1%), with a cutoff of 420 eV. Its points began at r²SCAN+rVV10's, and it had no search of its own for other sites or paths.", "RPBE": "Converged in the same way at its own lattice constant (+3.2%), with a cutoff of 420 eV. Its points began at r²SCAN+rVV10's, and it had no search of its own for other sites or paths.", "search": "The learned potential PET-OMat-S v1.0.0 and then PET-OMAD-S v1.0.0, corrected to this case's 15 r²SCAN+rVV10 points, proposed the structures. From 6 unlike places it found 2 sites and traced 2 paths between sites, and 1 exchange with one surface atom, of which DFT followed the lowest if it came within about 0.6 eV of the hops. Every energy here is DFT's, but which sites a saddle joins, and the stability of each point in other directions, rest on that corrected potential. An exchange that DFT didn't follow can still end far below the adatom's lowest site.", "left_out": "The energies have no zero-point or thermal part, and no spin–orbit coupling. The cell is neutral, and the surface has no defects but those named."}, "known_errors": ["Against 87 measured barriers on flat faces, mostly of metals, r²SCAN+rVV10's median error is 26% (0.08 eV), more often too high than too low, which misses our mark of 20%. Between cases that share an adatom or a substrate and differ by over 0.1 eV, it has the right order in 169 of 186 pairs, with a mean error of 47% of the mean difference. The measurements have errors too, and those of different laboratories sometimes differ severalfold. On the 67 that all three have, the median errors are 25% in r²SCAN+rVV10, 26% in PBEsol and 19% in RPBE.", "Against 26 measured adsorption energies of metal atoms, nearly all on metals, r²SCAN+rVV10's median error is 26% (0.53 eV; always guessing the measured median gives 15%), and it binds too strongly in 21. That misses our mark of 10%.", "A harder search from other starts, begun on another potential, was made for 24 random cases of this sort. It changed none of 31 barriers by over 0.03 eV, and 2 more had a value in only one of the searches. Rearranged structures are only met by chance, and it met one over 0.1 eV below the usual search's lowest in 1 of those cases. In one its lowest site was 1.6 eV (20%) higher.", "In 15 random cases on flat metals, two more layers with a finer k-mesh and more vacuum changed barriers by a mean of 0.01 eV (2% of their mean size) and at most 0.03 eV, and adsorption energies by a mean of 0.04 eV (1% or less of their mean size) and at most 0.14 eV. In 1 case the larger cell gave no barrier. In one more the two cells' lowest sites were unlike structures, 2.8 eV apart.", "In 11 random cases on flat metals, a wider cell changed barriers by a mean of 0.01 eV (3% of their mean size) and at most 0.07 eV, and adsorption energies by a mean of 0.04 eV (1% of their mean size) and at most 0.11 eV. In one more the two cells' lowest sites were unlike structures, 1.1 eV apart."], "meanings": "An adsorption energy is from the clean slab and the free atom, and is negative where the atom binds. A barrier for hopping is the highest saddle on the lowest route that was found from the adatom's lowest site to a copy of it, less that site's energy. A structure counts as rearranged, and not as a site, if an atom of the slab has left its place, or if the adatom lies over 2 Å below where it would touch the slab from above (by covalent radii).", "energies_eV": {"barrier for hopping, in the easiest direction": {"r²SCAN+rVV10": 0.141, "PBEsol": 0.256, "RPBE": 0.378}, "adsorption energy": {"r²SCAN+rVV10": -2.035, "PBEsol": -2.628, "RPBE": -2.102}}, "agreement_between_methods": ["The barrier for hopping spans 0.237 eV among these 3 methods, or 92% of their mean size.", "The adsorption energy spans 0.593 eV among these 3 methods, or 26% of their mean size.", "They agree on the sign of each energy that more than one of them gives."], "rates_per_second": {"about": "At 25, 100, 250 and 400 °C, for crossing one copy of that saddle from the site that its barrier counts from, by transition-state theory with no tunnelling or recrossing. Every method takes r²SCAN+rVV10's prefactors, which treat the adatom alone, on a held slab, as a quantum harmonic oscillator. The prefactors haven't been checked against measurements, and an error of 0.1 eV in a barrier changes a rate 49-fold at 25 °C and 5.6-fold at 400 °C.", "hopping, in the easiest direction": {"prefactor": "4.7e12, 4.6e12, 4.6e12, 4.6e12 (from vibrations of 2.7, 2.7 and 6.3 THz at the site, and 2.0 and 5.1 THz across the saddle)", "note": "The barrier is under 3 kT from 400 °C in r²SCAN+rVV10. The motion is then no longer by separate hops, and the rate is only a scale.", "r²SCAN+rVV10": "1.9e10, 5.8e10, 2.0e11, 4.0e11", "PBEsol": "2.2e8, 1.6e9, 1.6e10, 5.5e10", "RPBE": "1.9e6, 3.6e7, 1.0e9, 6.8e9", "fastest_over_slowest": "1.0e4, 1.6e3, 1.9e2, 59"}}, "routes_in_r²SCAN+rVV10": {"barrier for hopping, in the easiest direction": "Routes of this height span the whole plane. On the corrected potential one of them has 2 moves, of 1.4 and 1.3 Å, and advances by (-1.3, -2.2) Å."}, "sites_and_saddles_in_r²SCAN+rVV10": {"lowest site": {"nearest_neighbours_A": "1 Zn at 2.39", "height_over_the_clean_slab's_outermost_atom_A": 1.65, "most_displaced_atom_of_the_slab": "Zn, by 0.73 Å", "adatom's_Bader_charge_e": 0.59, "adatom's_Hirshfeld_moment_muB": 3.52, "cell's_moment_muB": 3.96, "change_in_the_work_function_eV": -0.37, "atoms_around_the_adatom_A": "V 0.00 0.00 0.00; Zn 0.01 0.00 -2.39; Zn -2.55 0.00 -1.34; Zn -1.27 2.22 -1.34; Zn -1.27 -2.22 -1.34; Zn 1.29 2.22 -1.34; Zn 1.29 -2.22 -1.34; Zn 2.57 0.00 -1.34"}, "saddle of the hop": {"energy_over_the_lowest_site_eV": 0.141, "place": "a bridge", "nearest_neighbours_A": "2 Zn at 2.57, 1 Zn at 2.80, 1 Zn at 2.87", "height_over_the_clean_slab's_outermost_atom_A": 1.94, "most_displaced_atom_of_the_slab": "Zn, by 0.24 Å", "adatom's_Bader_charge_e": 0.45, "adatom's_Hirshfeld_moment_muB": 3.82, "cell's_moment_muB": 4.4, "change_in_the_work_function_eV": -0.48, "adatom's_rough_share_of_the_motion_along_the_path": 0.68, "atoms_around_the_adatom_A": "V 0.00 0.00 0.00; Zn -1.37 0.07 -2.17; Zn 1.38 0.07 -2.16; Zn 0.00 -2.17 -1.77; Zn 0.00 2.28 -1.74; Zn -2.60 -2.19 -1.90; Zn 2.61 -2.19 -1.90; Zn -2.61 2.32 -1.91; Zn 2.62 2.32 -1.91"}}, "clean_surface": {"work_function_eV": {"r²SCAN+rVV10": 3.97, "PBEsol": 3.94, "RPBE": 3.68}, "top_layer's_d_band_centre_from_the_Fermi_level_eV": {"r²SCAN+rVV10": {"Zn": -7.55}}}, "free_atom": {"moment_muB": {"r²SCAN+rVV10": 5.0, "PBEsol": 5.0, "RPBE": 5.0}, "has_fractional_occupations_in": ["PBEsol"], "note": "Each is that method's lowest state, while the real atom has 3 unpaired electrons (by ASE's table)."}, "run_times": ["r²SCAN+rVV10 relaxation of a bulk metal in the DFT code (2 atoms): 10 s on 8 vCPUs (AMD EPYC).", "r²SCAN+rVV10 relaxation of a clean slab (64 atoms): 138 s on 16 vCPUs (AMD EPYC).", "search for sites and paths on the learned potential PET-OMat-S v1.0.0 (65 atoms): 65 s on 8 vCPUs (AMD EPYC).", "r²SCAN+rVV10 single points that steer the search in the DFT code, 4 runs (65 atoms): 16 to 19 s each on one H100.", "search for sites and paths on the learned potential PET-OMAD-S v1.0.0, corrected to the DFT points so far, 4 runs (65 atoms): 47 to 209 s each on 8 vCPUs (AMD EPYC, Intel Xeon).", "r²SCAN+rVV10 points that settle a minimum, and its search for lower states, in the DFT code, 2 runs (65 atoms): 32 to 41 s each on one H100.", "r²SCAN+rVV10 points that settle a saddle, and its search for lower states, in the DFT code (65 atoms): 60 s on one H100.", "r²SCAN+rVV10 single point of a clean slab, with the search for lower states, in the DFT code (64 atoms): 156 s on 16 vCPUs (AMD EPYC).", "r²SCAN+rVV10 states of a free atom in the DFT code (1 atoms): 68 s on 8 vCPUs (AMD EPYC).", "r²SCAN+rVV10 single points for the adatom's vibrations in the DFT code, 2 runs (65 atoms): 35 to 40 s each on one H100.", "PBEsol relaxation of a bulk metal in the DFT code (2 atoms): 8 s on 8 vCPUs (AMD EPYC).", "PBEsol relaxation of a clean slab, 2 runs (64 atoms): 14 to 156 s each on 16 vCPUs (AMD EPYC).", "PBEsol single point of a clean slab, with the search for lower states, in the DFT code (64 atoms): 84 s on 16 vCPUs (AMD EPYC).", "PBEsol states of a free atom in the DFT code (1 atoms): 22 s on 8 vCPUs (AMD EPYC).", "PBEsol points that settle a minimum, and its search for lower states, in the DFT code, 2 runs (65 atoms): 31 to 45 s each on one H100.", "PBEsol points that settle a saddle, and its search for lower states, in the DFT code (65 atoms): 28 s on one H100.", "RPBE relaxation of a bulk metal in the DFT code (2 atoms): 8 s on 8 vCPUs (AMD EPYC).", "RPBE relaxation of a clean slab, 2 runs (64 atoms): 20 to 102 s each on 16 vCPUs (AMD EPYC, Intel Xeon).", "RPBE single point of a clean slab, with the search for lower states, in the DFT code (64 atoms): 134 s on 16 vCPUs (Intel Xeon).", "RPBE states of a free atom in the DFT code (1 atoms): 31 s on 8 vCPUs (AMD EPYC).", "RPBE points that settle a minimum, and its search for lower states, in the DFT code, 2 runs (65 atoms): 36 to 52 s each on one H100.", "RPBE points that settle a saddle, and its search for lower states, in the DFT code (65 atoms): 29 s on one H100."]}